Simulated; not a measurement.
{"formula": "TaVSi", "space_group": "P4/nmm", "property": "relaxed structure and formation energy", "method": {"name": "r²SCAN", "program": "dft", "known_error": "On alloys and other crystals with few anions or none in our tests, it missed measured formation enthalpies by 0.05 eV per atom and volumes by 1.5% on average. Its competing phases and elements may have used any of our builds. Put on one zero, their energies agreed within 0.13 meV per atom in nine of ten, but about one magnetic run in fifty ended in another state."}, "notes": ["A learned potential took the relaxation's first steps, and DFT finished it. No distortion of lower symmetry was looked for, except any that an order of spins or orbitals brings, so the crystal may be unstable against one.", "The values with spin–orbit coupling rest on a further run, with no atom moved. All the others leave it out.", "The hull is built from a list of measured and predicted phases of these elements, in the same method. Most of those were relaxed by a learned potential and then loosely by DFT, which in a few left the potential's cell as it was.", "In our tests the cohesive energies of 22 transition metals missed by 0.4 eV per atom on average, and a compound carries its elements' errors in proportion.", "The states at the Fermi level are averaged over about 0.1 eV.", "The formation energy is relative to bcc Ta, bcc V and diamond Si."], "caution": "Some of these results are doubtful; see the notes after them.", "values": {"formation_energy_eV_per_atom": -0.631, "energy_above_hull_meV_per_atom": 52, "cohesive_energy_eV_per_atom": 6.4, "band_gap_eV": 0.0, "states_at_fermi_level_per_eV_per_atom": 0.5, "unenhanced_sommerfeld_coefficient_mJ_per_K2_per_mol_of_atoms": 1.17, "density_g_per_cm3": 9.92, "volume_Å3_per_atom": 14.51, "magnetic_order": "none", "formation_energy_with_spin_orbit_eV_per_atom": -0.632, "band_gap_with_spin_orbit_eV": 0.0, "states_at_fermi_level_with_spin_orbit_per_eV_per_atom": 0.5, "dimensions_of_bonding": 3, "is_polar": false, "nearest_neighbours_Å": {"V–V": 2.5, "V–Si": 2.51, "Ta–Si": 2.61}, "neighbours": {"Ta": "5 Si (4 at 2.61 and 1 at 2.65 Å), 4 V at 3.08 Å and 8 Ta (4 at 3.15 and 4 at 3.53 Å)", "V": "4 V at 2.50 Å, 4 Si at 2.51 Å and 4 Ta at 3.08 Å", "Si": "4 V at 2.51 Å and 5 Ta (4 at 2.61 and 1 at 2.65 Å)"}, "shortest_distances_of_other_pairs_Å": {"Si–Si": 3.53}, "lowest_mixture_of_other_formulas": [{"formula": "Ta4VSi3", "space_group": "I4/mcm", "share_of_atoms": 0.667, "formation_energy_eV_per_atom": -0.688, "structure_is_from": "our own calculations"}, {"formula": "V3Si", "space_group": "Pm-3n", "share_of_atoms": 0.333, "formation_energy_eV_per_atom": -0.509, "structure_is_from": "the Materials Project"}], "energy_above_that_mixture_meV_per_atom": -3}, "structure": {"origin_choice": 2, "cell": {"a": 3.534, "c": 6.97}, "sites": [["Ta", "2c", 0.25, 0.25, 0.3625], ["V", "2a", 0.75, 0.25, 0], ["Si", "2c", 0.25, 0.25, 0.7433]], "relaxed_in": "r²SCAN", "before_relaxation": {"source": "a calculated one from the Open Quantum Materials Database", "space_group": "P4/nmm", "origin_choice": 2, "cell": {"a": 3.545, "c": 7.003}, "sites": [["Ta", "2c", 0.25, 0.25, 0.3623], ["V", "2a", 0.75, 0.25, 0], ["Si", "2c", 0.25, 0.25, 0.7433]]}}, "notes_on_the_results": {"notes": ["In a separate calculation of its elastic constants at 0 K, a strain lowered the structure's energy, so it came out mechanically unstable. These values are for it undistorted.", "The crystal lies 52 meV per atom above another structure of this formula, one from Alexandria in space group Pnma. That structure has a formation energy of −0.683 eV per atom and 14.5 Å³ per atom, and is listed with 12 atoms in its primitive cell. On its own mesh of k-points, that structure's gap is zero in r²SCAN.", "No lower state came from starting with parallel or opposed spins."]}, "run_times": {"relaxation_and_ground_state": ["The learned potential PET-OMat, first guess at the structure, which DFT may not use (6 atoms): 8 s on 4 vCPUs (Intel Xeon).", "r²SCAN single point, 12 runs: from 5 s (6 atoms, 392 k-points, light settings) to 19 s (12 atoms, 196 k-points, spin-polarised, light settings) on 4 vCPUs (AMD EPYC), summing to 2.3 min.", "r²SCAN single point (12 atoms, 192 k-points, spin-polarised, light settings): 10 s on 16 vCPUs (AMD EPYC).", "r²SCAN relaxation (6 atoms, 432 k-points, 4 steps): 10 s on 4 vCPUs (AMD EPYC).", "r²SCAN single point with band energies (6 atoms, 486 k-points, bands at 242 k-points): 17 s on 4 vCPUs (AMD EPYC).", "r²SCAN single point with density of states (6 atoms, 216 k-points, 1,728-point k-mesh for the density of states): 14 s on 4 vCPUs (AMD EPYC).", "r²SCAN+SOC single point with density of states (6 atoms, 216 k-points, 1,728-point k-mesh for the density of states): 10 s on 16 vCPUs (AMD EPYC).", "Together these used 18 vCPU-minutes."]}}